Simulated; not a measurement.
{"formula": "C10H16N2O8", "space_group": "P-1", "property": "phonon spectrum", "method": {"name": "harmonic phonons by finite displacements in r²SCAN+rVV10", "program": "The DFT code for the forces and phonopy 4.13 for the interpolation, with our own scripts for the force constants and sums", "known_error": "In our tests of r²SCAN on insulators without moments, the highest optical frequency at Γ, without any longitudinal shift, was typically 1.3% from the measured one (91 crystals) and the entropy at 298 K 1.2% (62), with nine in ten within about 6 and 4%, but one soft polar mode was 30% too low."}, "notes": ["The force constants are from frozen waves at 8 distinct wavevectors, on a superlattice that is at least 11 Å across.", "The LO–TO splitting is from Born charges and ε∞ found by perturbation theory with r²SCAN.", "The optical frequencies at Γ are without the shift of the longitudinal modes.", "The sums over the modes are given whether or not the crystal survives to each temperature, and leave out anharmonicity and thermal expansion.", "The low modes, which move whole molecules or free atoms against one another, weren't tested against measurement.", "An instability between the calculated wavevectors could be missed, as could a weak one to a uniform strain.", "The Debye temperature is that of a Debye spectrum with the same mean frequency, and can lie far from the usual one, which rests on the sound waves.", "The dispersion's lines are in the reciprocal axes of the conventional cell, and run from Γ up to the wave that doubles the primitive cell. A point with * is interpolated, which is least sure for the lowest branches, and can make a real mode imaginary. At ζ = 0 the longitudinal modes have their shift for that direction. Only the lowest and the highest modes are listed, and … stands for the rest.", "Wavevectors q are in the reciprocal axes of the conventional cell.", "The remaining notes are on the crystal's structure and ground state.", "In a crystal of molecules, the gap in r²SCAN+rVV10 was typically 35 to 45% narrower than by G₀W₀ in our tests."], "caution": "Some of these results are doubtful; see the notes after them.", "structure": {"cell": {"a": 5.734, "b": 6.216, "c": 8.76, "alpha": 91.97, "beta": 96.36, "gamma": 105.37}, "sites": [["C", "2i", 0.0323, 0.2576, 0.3248], ["C", "2i", 0.1521, 0.2966, 0.7012], ["C", "2i", 0.2585, 0.2609, 0.4256], ["C", "2i", 0.3082, 0.2754, 0.5793], ["C", "2i", 0.4184, 0.9796, 0.0634], ["H", "2i", 0.1414, 0.7658, 0.4953], ["H", "2i", 0.196, 0.7105, 0.1557], ["H", "2i", 0.2018, 0.6731, 0.9651], ["H", "2i", 0.2725, 0.0618, 0.0447], ["H", "2i", 0.4067, 0.2573, 0.3594], ["H", "2i", 0.4432, 0.6574, 0.0935], ["H", "2i", 0.4942, 0.2821, 0.6249], ["H", "2i", 0.4758, 0.9593, 0.8249], ["O", "2i", 0.0395, 0.2712, 0.1858], ["O", "2i", 0.0792, 0.7488, 0.3343], ["O", "2i", 0.1719, 0.7618, 0.6156], ["O", "2i", 0.2549, 0.3575, 0.8346], ["N", "2i", 0.3067, 0.7362, 0.0682]], "relaxed_in": "r²SCAN+rVV10", "starting_structure": "a measured one from the Crystallography Open Database"}, "values": {"has_imaginary_modes": null, "highest_frequency_cm-1": 3311, "optical_frequencies_at_gamma_cm-1": [43, 65, 74, 77, 90, 96, 113, 118, 123, 132, 136, 153, 156, 157, 162, 179, 187, 198, 213, 216, 283, 307, 309, 321, 333, 336, 341, 426, 430, 465, 500, 510, 586, 604, 620, 627, 656, 657, 787, 788, 798, 824, 830, 874, 893, 893, 901, 936, 940, 960, 962, 1029, 1037, 1038, 1052, 1067, 1099, 1119, 1129, 1231, 1232, 1262, 1279, 1309, 1309, 1369, 1374, 1383, 1384, 1392, 1414, 1415, 1448, 1487, 1493, 1506, 1506, 1546, 1570, 1576, 1579, 1629, 1642, 1656, 1656, 1690, 1700, 1724, 1739, 2183, 2222, 3052, 3065, 3106, 3116, 3124, 3128, 3151, 3152, 3153, 3156, 3171, 3172, 3277, 3284], "highest_longitudinal_frequency_at_gamma_cm-1": 3311, "frequencies_at_zone_boundary_cm-1": {"q = (0, 1/2, 0)": [20, 44, 52, 53, 72, 85, 92, 96, 96, 101, 123, 125, 129, 139, 146, 153, 154, 172, 183, 187, 203, 208, 219, 287, 304, 305, 324, 334, 337, 338, 426, 430, 466, 504, 506, 592, 601, 622, 623, 656, 656, 788, 790, 796, 825, 830, 884, 891, 895, 899, 937, 941, 961, 962, 1029, 1037, 1039, 1052, 1067, 1111, 1120, 1126, 1230, 1234, 1265, 1279, 1309, 1309, 1369, 1372, 1380, 1386, 1393, 1413, 1417, 1447, 1489, 1502, 1503, 1507, 1549, 1567, 1570, 1579, 1626, 1645, 1656, 1656, 1686, 1705, 1728, 1730, 2194, 2208, 3052, 3065, 3106, 3117, 3122, 3128, 3150, 3152, 3152, 3162, 3171, 3173, 3276, 3285], "q = (0, 0, 1/2)": [38, 38, 48, 56, 65, 70, 73, 100, 103, 105, 122, 129, 130, 135, 152, 153, 154, 168, 182, 186, 192, 214, 230, 283, 311, 316, 328, 332, 348, 351, 424, 430, 465, 502, 513, 587, 604, 619, 627, 657, 663, 787, 793, 798, 825, 830, 873, 893, 894, 900, 938, 940, 960, 964, 1028, 1037, 1041, 1051, 1067, 1100, 1119, 1130, 1232, 1233, 1262, 1279, 1307, 1309, 1370, 1373, 1381, 1387, 1393, 1413, 1415, 1448, 1481, 1488, 1506, 1508, 1560, 1568, 1579, 1602, 1641, 1646, 1658, 1663, 1693, 1708, 1733, 1738, 2184, 2273, 3052, 3065, 3106, 3122, 3124, 3130, 3151, 3152, 3157, 3157, 3171, 3172, 3278, 3307], "q = (0, 1/2, 1/2)": [46, 50, 60, 68, 70, 82, 84, 95, 102, 108, 120, 129, 131, 136, 142, 146, 160, 164, 176, 183, 200, 213, 224, 290, 299, 322, 322, 332, 340, 346, 424, 428, 467, 506, 511, 592, 602, 621, 622, 658, 658, 790, 790, 796, 826, 829, 882, 890, 895, 898, 938, 941, 961, 962, 1028, 1039, 1039, 1053, 1067, 1110, 1119, 1127, 1231, 1233, 1265, 1277, 1308, 1309, 1370, 1375, 1379, 1390, 1391, 1414, 1414, 1448, 1474, 1495, 1501, 1507, 1555, 1569, 1579, 1582, 1640, 1649, 1659, 1661, 1693, 1700, 1724, 1727, 2206, 2217, 3052, 3065, 3106, 3117, 3123, 3128, 3151, 3151, 3152, 3165, 3171, 3173, 3278, 3290], "q = (1/2, 0, 0)": [51, 52, 60, 60, 79, 84, 89, 95, 112, 112, 133, 134, 137, 145, 153, 155, 165, 165, 170, 179, 191, 213, 221, 292, 294, 318, 325, 328, 342, 346, 428, 429, 468, 499, 510, 595, 598, 619, 621, 656, 658, 787, 788, 797, 824, 830, 881, 886, 894, 896, 939, 942, 961, 963, 1028, 1037, 1039, 1053, 1067, 1102, 1117, 1128, 1237, 1241, 1263, 1279, 1305, 1305, 1369, 1374, 1381, 1390, 1396, 1412, 1418, 1447, 1483, 1486, 1495, 1510, 1565, 1582, 1583, 1598, 1629, 1636, 1655, 1658, 1693, 1704, 1724, 1725, 2180, 2209, 3052, 3065, 3107, 3118, 3127, 3134, 3150, 3150, 3163, 3169, 3172, 3172, 3280, 3285], "q = (1/2, 1/2, 0)": [56, 58, 64, 75, 89, 91, 94, 98, 108, 112, 123, 134, 137, 143, 150, 155, 160, 164, 168, 180, 181, 208, 228, 284, 302, 319, 322, 328, 335, 355, 428, 430, 471, 502, 507, 598, 598, 618, 624, 656, 658, 788, 791, 796, 825, 828, 880, 888, 894, 896, 938, 943, 961, 962, 1027, 1038, 1038, 1055, 1067, 1109, 1118, 1129, 1238, 1239, 1263, 1276, 1305, 1305, 1369, 1375, 1387, 1392, 1392, 1414, 1415, 1447, 1479, 1489, 1491, 1508, 1567, 1572, 1586, 1593, 1620, 1632, 1656, 1658, 1693, 1702, 1723, 1726, 2184, 2203, 3052, 3065, 3108, 3117, 3127, 3129, 3149, 3151, 3166, 3169, 3171, 3173, 3280, 3281], "q = (1/2, 0, 1/2)": [56, 57, 60, 70, 73, 76, 86, 101, 104, 114, 131, 134, 140, 151, 151, 158, 162, 164, 171, 186, 188, 212, 217, 287, 300, 315, 320, 326, 336, 346, 427, 429, 469, 497, 507, 595, 599, 621, 622, 656, 660, 787, 788, 797, 824, 830, 880, 886, 893, 895, 938, 941, 962, 964, 1028, 1037, 1041, 1050, 1068, 1102, 1118, 1127, 1237, 1242, 1263, 1278, 1305, 1306, 1368, 1374, 1383, 1387, 1399, 1413, 1417, 1449, 1483, 1485, 1499, 1509, 1566, 1580, 1582, 1600, 1634, 1638, 1656, 1656, 1689, 1700, 1724, 1729, 2184, 2216, 3052, 3065, 3107, 3117, 3127, 3137, 3149, 3150, 3165, 3166, 3172, 3172, 3277, 3286], "q = (1/2, 1/2, 1/2)": [60, 66, 71, 77, 84, 84, 90, 97, 106, 113, 120, 134, 142, 145, 149, 151, 163, 164, 172, 174, 190, 208, 221, 289, 296, 318, 319, 327, 342, 345, 427, 429, 469, 502, 503, 598, 599, 620, 625, 656, 660, 787, 791, 796, 825, 828, 880, 888, 893, 894, 936, 942, 961, 964, 1027, 1038, 1039, 1052, 1067, 1109, 1119, 1128, 1238, 1239, 1263, 1276, 1305, 1306, 1369, 1371, 1386, 1389, 1397, 1414, 1416, 1449, 1476, 1490, 1496, 1508, 1567, 1576, 1584, 1596, 1625, 1639, 1655, 1656, 1692, 1697, 1722, 1730, 2186, 2213, 3052, 3065, 3107, 3117, 3127, 3131, 3149, 3150, 3164, 3170, 3171, 3173, 3278, 3281]}, "dispersion_cm-1": {"(ζ, 0, 0)": {"ζ = 0": [0, 0, 0, 43, 65, 74, 77, 90, 96, 114, 118, 123, 132, 136, 153, 157, 159, "…", 3165, 3172, 3172, 3277, 3293], "ζ = 1/4*": [27, 41, 54, 62, 71, 77, 87, 88, 102, 109, 122, 132, 134, 139, 154, "…", 3167, 3172, 3173, 3278, 3289], "ζ = 1/2": [51, 52, 60, 60, 79, 84, 89, 95, 112, 112, 133, 134, 137, 145, 153, "…", 3169, 3172, 3173, 3280, 3285]}, "(0, ζ, 0)": {"ζ = 0": [0, 0, 0, 43, 65, 74, 79, 90, 96, 118, 122, 132, 134, 153, 156, 156, 157, "…", 3156, 3171, 3172, 3277, 3285], "ζ = 1/4*": [15, 27, 46, 50, 67, 70, 87, 89, 96, 114, 122, 127, 134, 146, 152, "…", 3160, 3171, 3173, 3277, 3285], "ζ = 1/2": [20, 44, 52, 53, 72, 85, 92, 96, 96, 101, 123, 125, 129, 139, 146, "…", 3162, 3171, 3173, 3276, 3285]}, "(0, 0, ζ)": {"ζ = 0": [0, 0, 0, 43, 65, 74, 78, 91, 96, 113, 118, 123, 132, 136, 153, 157, 157, "…", 3158, 3171, 3172, 3277, 3307], "ζ = 1/4*": [19, 27, 46, 55, 59, 73, 82, 86, 95, 111, 119, 126, 131, 138, 150, "…", 3157, 3171, 3172, 3277, 3307], "ζ = 1/2": [38, 38, 48, 56, 65, 70, 73, 100, 103, 105, 122, 129, 130, 135, 152, "…", 3157, 3157, 3171, 3172, 3278, 3307]}}, "density_of_states": {"bin_width_cm-1": 200, "percent_of_modes": [19, 8, 6, 7, 9, 7, 10, 10, 8, 0, 1, 1, 0, 0, 0, 11, 2]}, "mean_frequency_cm-1": 1151, "mean_frequency_by_element_cm-1": {"C": 874, "H": 1708, "O": 489, "N": 719}, "debye_temperature_of_the_mean_frequency_K": 2208, "widest_gap_cm-1": 779, "branch_groups": [{"branches": 23, "range_cm-1": [0, 259], "kinetic_energy_percent": {"O": 47, "C": 30, "N": 12, "H": 11}}, {"branches": 7, "range_cm-1": [281, 357], "kinetic_energy_percent": {"O": 45, "C": 37, "H": 12}}, {"branches": 2, "range_cm-1": [424, 431], "kinetic_energy_percent": {"O": 73, "C": 20}}, {"branches": 1, "range_cm-1": [465, 471], "kinetic_energy_percent": {"N": 53, "H": 30, "C": 16}}, {"branches": 2, "range_cm-1": [497, 513], "kinetic_energy_percent": {"H": 86}}, {"branches": 2, "range_cm-1": [586, 604], "kinetic_energy_percent": {"C": 42, "H": 31, "O": 26}}, {"branches": 2, "range_cm-1": [618, 627], "kinetic_energy_percent": {"O": 40, "C": 39, "H": 20}}, {"branches": 2, "range_cm-1": [655, 665], "kinetic_energy_percent": {"O": 47, "C": 44}}, {"branches": 3, "range_cm-1": [786, 799], "kinetic_energy_percent": {"C": 50, "H": 34, "O": 16}}, {"branches": 2, "range_cm-1": [823, 831], "kinetic_energy_percent": {"C": 69, "O": 26}}, {"branches": 4, "range_cm-1": [873, 901], "kinetic_energy_percent": {"C": 46, "O": 31, "H": 23}}, {"branches": 2, "range_cm-1": [936, 943], "kinetic_energy_percent": {"H": 59, "C": 33}}, {"branches": 2, "range_cm-1": [960, 964], "kinetic_energy_percent": {"C": 41, "O": 41, "H": 18}}, {"branches": 1, "range_cm-1": [1027, 1030], "kinetic_energy_percent": {"C": 46, "N": 39, "H": 15}}, {"branches": 2, "range_cm-1": [1037, 1041], "kinetic_energy_percent": {"H": 80, "C": 20}}, {"branches": 1, "range_cm-1": [1050, 1055], "kinetic_energy_percent": {"H": 92}}, {"branches": 1, "range_cm-1": [1067, 1068], "kinetic_energy_percent": {"C": 51, "H": 26, "N": 22}}, {"branches": 3, "range_cm-1": [1099, 1132], "kinetic_energy_percent": {"H": 93}}, {"branches": 2, "range_cm-1": [1230, 1242], "kinetic_energy_percent": {"H": 79, "C": 12}}, {"branches": 1, "range_cm-1": [1262, 1265], "kinetic_energy_percent": {"H": 63, "C": 26, "N": 12}}, {"branches": 1, "range_cm-1": [1276, 1280], "kinetic_energy_percent": {"H": 60, "C": 31}}, {"branches": 2, "range_cm-1": [1305, 1309], "kinetic_energy_percent": {"C": 53, "O": 28, "H": 19}}, {"branches": 5, "range_cm-1": [1368, 1399], "kinetic_energy_percent": {"H": 60, "C": 25}}, {"branches": 2, "range_cm-1": [1412, 1418], "kinetic_energy_percent": {"H": 50, "C": 42}}, {"branches": 1, "range_cm-1": [1447, 1449], "kinetic_energy_percent": {"H": 65, "C": 32}}, {"branches": 4, "range_cm-1": [1474, 1510], "kinetic_energy_percent": {"H": 86}}, {"branches": 4, "range_cm-1": [1546, 1607], "kinetic_energy_percent": {"H": 47, "C": 34, "O": 18}}, {"branches": 4, "range_cm-1": [1618, 1665], "kinetic_energy_percent": {"C": 50, "H": 45}}, {"branches": 2, "range_cm-1": [1686, 1708], "kinetic_energy_percent": {"H": 89}}, {"branches": 2, "range_cm-1": [1721, 1739], "kinetic_energy_percent": {"C": 53, "H": 30, "O": 17}}, {"branches": 2, "range_cm-1": [2180, 2273], "kinetic_energy_percent": {"H": 86}}, {"branches": 1, "range_cm-1": [3052, 3052], "kinetic_energy_percent": {"H": 95}}, {"branches": 1, "range_cm-1": [3065, 3065], "kinetic_energy_percent": {"H": 95}}, {"branches": 1, "range_cm-1": [3106, 3108], "kinetic_energy_percent": {"H": 90}}, {"branches": 9, "range_cm-1": [3116, 3174], "kinetic_energy_percent": {"H": 92}}, {"branches": 2, "range_cm-1": [3276, 3311], "kinetic_energy_percent": {"H": 93}}], "zero_point_energy_meV_per_atom": 214.0, "vibrational_free_energy_meV_per_atom": {"50 K": 214, "100 K": 213, "200 K": 207, "298 K": 198, "600 K": 150, "1000 K": 52}, "vibrational_entropy_J_per_K_mol_atoms": {"50 K": 1.2, "100 K": 3.5, "200 K": 7.5, "298 K": 10.7, "600 K": 19.1, "1000 K": 27.9}, "isochoric_heat_capacity_J_per_K_mol_atoms": {"50 K": 2.2, "100 K": 4.4, "200 K": 7.1, "298 K": 9.3, "600 K": 15.0, "1000 K": 19.2}, "isochoric_specific_heat_at_298_K_J_per_g_K": 1.15, "mean_on_site_force_constant_N_per_m": {"C": 831, "H": 230, "O": 443, "N": 972}, "rms_displacement_along_one_axis_at_298_K_Å": null, "rms_displacement_along_one_axis_at_0_K_Å": null, "rms_displacement_by_axis_at_298_K_Å": null}, "ground_state": {"method": "r²SCAN+rVV10", "program": "dft", "energy_above_hull_meV_per_atom": 161, "magnetic_order": "none"}, "notes_on_the_results": {"notes": ["The mode of 20 cm⁻¹ at q = (0, 1/2, 0) is within the calculation's noise of zero, and so might be imaginary.", "The zone's boundary is listed only where a wave doubles the cell. The softest mode there has 47% of its kinetic energy on O, 36% on C and 10% on N, and moves the atoms mostly along a. H moves furthest.", "A mode at Γ or on the zone's boundary is too soft, beside the calculation's noise, to be sure of its frequency or that it's real, so the displacements are unsettled and may be far off, and the sums at 50 to 200 K are less sure than the rest.", "The remaining notes are on the crystal's structure and ground state.", "Its volume ends 5% smaller than in the measured structure from which it began. The calculation leaves out thermal and zero-point expansion."]}, "run_times": {"this_property": ["r²SCAN+rVV10 single point, 487 runs: from 6 s (36 atoms, 64 k-points) to 65 s (72 atoms, 32 k-points) on 16 vCPUs, summing to 2.9 h.", "r²SCAN DFPT permittivity and Born charges with their ground state (36 atoms, 40 k-points, further k-points of its own for the field's response): 23 s on 16 vCPUs (Intel Xeon).", "phonopy, phonon spectrum and thermal properties from given force constants (36 atoms): 32 s on 4 vCPUs (AMD EPYC).", "phonopy, phonon density of states from given force constants (36 atoms): 14 s on 4 vCPUs (AMD EPYC).", "phonopy, phonon dispersion from given force constants (36 atoms): 2 s on 4 vCPUs (AMD EPYC).", "Together these used 47 vCPU-hours."]}}